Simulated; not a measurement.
{"formula": "La6Ru2RhPt", "space_group": "R3", "property": "electric field gradients and quadrupole couplings", "method": {"name": "r²SCAN", "program": "dft", "known_error": "These runs use's own PAW data, which differ from the ground state's."}, "notes": ["The gradients are for atoms at rest. Vzz is the tensor's principal value of largest size. A coupling is the size of eQVzz/h, for the isotope's tabulated quadrupole moment Q (Stone, IAEA, INDC(NDS)-0833, 2021). A site's number counts its element's sites in the structure's order.", "Spin–orbit coupling is left out, which can move the gradients at and beside Pt. In our tests it moved some heavy elements' by next to nothing, and Bi's in Bi₂Se₃ by over half.", "We haven't compared a gradient at Pt with measurement, so the known error doesn't cover it."], "caution": "Some of these results are doubtful; see the notes after them.", "structure": {"cell": {"a": 7.206, "c": 19.683}, "sites": [["La", "9b", 0.0005, 0.3266, 0], ["La", "9b", 0.0121, 0.6763, 0.1685], ["Ru", "3a", 0, 0, 0.0877], ["Ru", "3a", 0, 0, 0.5892], ["Rh", "3a", 0, 0, 0.2485], ["Pt", "3a", 0, 0, 0.7502]], "relaxed_in": "r²SCAN", "starting_structure": "a calculated one from the Alexandria database"}, "values": {"sites": {"La1": {"Vzz_1e21_V_per_m2": 5.57, "asymmetry": 0.74, "isotope": "139La", "quadrupole_coupling_size_MHz": 27.8, "highest_NQR_line_MHz": 5.61}, "La2": {"Vzz_1e21_V_per_m2": -6.36, "asymmetry": 0.88, "isotope": "139La", "quadrupole_coupling_size_MHz": 31.7, "highest_NQR_line_MHz": 6.22}, "Ru1": {"Vzz_1e21_V_per_m2": -4.24, "asymmetry": 0.0, "isotope": "101Ru", "quadrupole_coupling_size_MHz": 47.2, "highest_NQR_line_MHz": 14.2}, "Ru2": {"Vzz_1e21_V_per_m2": -4.95, "asymmetry": 0.0, "isotope": "101Ru", "quadrupole_coupling_size_MHz": 55.1, "highest_NQR_line_MHz": 16.5}, "Rh": {"Vzz_1e21_V_per_m2": -7.61, "asymmetry": 0.0}, "Pt": {"Vzz_1e21_V_per_m2": -20.8, "asymmetry": 0.0, "Vzz_axis": "along c (towards a neighbouring Ru)"}}}, "ground_state": {"method": "r²SCAN", "program": "dft", "energy_above_hull_meV_per_atom": 60, "magnetic_order": "none"}, "notes_on_the_results": {"notes": ["By Löwdin's projections in the DFT code, Pt's d orbitals hold 9.00 electrons, and dxy + dx²−y² − (dxz + dyz)/2 − dz² is +0.02, with z along the axis of Vzz. These counts move charge from anions to cations, so they compare only between sites with like neighbours, and to about 0.03 electron. A positive imbalance makes Vzz more positive, but uneven p orbitals, which aren't counted, often outweigh it.", "The gradient at Pt is what is left of large parts that cancel.", "At La1, La2, Ru1, Ru2 and Rh, a coarser mesh of k-points may change the gradient by up to a quarter, or by 0.04 × 10²¹ V/m² where it is small.", "Where the asymmetry is near 1, Vzz's sign and axis say little."]}, "run_times": {"this_property": ["r²SCAN single point with electric field gradients (10 atoms, 12×12×12 k-mesh): 3.3 min on 16 vCPUs (Intel Xeon).", "r²SCAN single point with electric field gradients on a coarser k-mesh as a check (10 atoms, 9×9×9 k-mesh): 4.4 min on 4 vCPUs (Intel Xeon).", "r²SCAN single point (10 atoms, 7×7×7 k-mesh): 26 s on 16 vCPUs (AMD EPYC).", "Together these used 77 vCPU-minutes."]}}